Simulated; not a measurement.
{"formula": "BeSiAs2", "space_group": "I-42d", "property": "point defect", "of": {"defect": "interstitial H"}, "method": {"name": "r²SCAN supercell at one k-point, searched from several starting structures in PBEsol, corrected for its size, and set against HSE06's band edges", "program": "VASP 6.6.1, with our DFT code for the band edges and the permittivity, and pydefect 0.10.1 for the correction", "known_error": "Hydrogen's levels were 0.07 eV from measured ones on average in eight semiconductors; formation energies were 0.5 eV off for Schottky and Frenkel pairs, nearly all in halides, and a like calculation of neutral oxygen vacancies was 0.8 eV off."}, "notes": ["Charges from +1 to −1 were calculated, in a supercell of 48 atoms whose images lie 10.0 Å apart. There, at one mean-value k-point, away from Γ, VASP relaxed nine defect structures with PBEsol, and then, with r²SCAN, the best at each charge that the defect held. A relaxation stops, often at its first step in the second functional, once it is predicted to gain under 4 meV more in the first or 8 meV in the second, and that gain is counted. One that runs out of steps may have up to 50 meV left. The size correction (after Kumagai and Oba) uses a static permittivity of 10.5 to 10.8 by axis.", "H₂ is taken as no richer than at 1000 K and 1 bar, and all else is at 0 K.", "Only its likeliest places were calculated, so a lower one may have been missed. Only the nearest neighbours are listed, so longer bonds may be left out.", "The remaining notes are on the crystal's structure and ground state.", "The gap in r²SCAN is typically 20 to 30% too narrow, by our tests."], "caution": "Some of these results are doubtful; see the notes after them.", "values": {"host_band_gap_eV": 1.66, "stable_charges": [1, -1], "transition_levels": [{"charges": "+1/-1", "above_valence_band_eV": 0.84, "below_conduction_band_eV": 0.81}], "formation_energy_with_fermi_level_at_valence_band_top_eV": {"+1": 1.35, "-1": 3.04}, "formation_energy_with_fermi_level_in_mid_gap_eV": 2.18, "growth_for_these_energies": {"favours_the_defect": "most", "chemical_potentials_from_elements_at_0_K_eV": {"H": -0.71}, "in_equilibrium_with": ["H₂ gas at 1000 K and 1 bar"]}}, "structure": {"cell": {"a": 5.334, "c": 10.646}, "sites": [["Be", "4a", 0, 0, 0], ["Si", "4b", 0, 0, 0.5], ["As", "8d", 0.2331, 0.25, 0.125]], "relaxed_in": "r²SCAN", "starting_structure": "a calculated one from the Materials Project"}, "ground_state": {"method": "r²SCAN", "program": "our DFT code", "energy_above_hull_meV_per_atom": 0, "magnetic_order": "none"}, "notes_on_the_results": {"notes": ["Aligned by the mean electrostatic potential, HSE06's valence-band top lies 0.24 eV below r²SCAN's, and its conduction-band bottom 0.10 eV above r²SCAN's, whose gap is 1.32 eV with the supercell's settings. Unless it is said below, a deep level stays put while those edges move, so its depth changes by that edge's shift.", "The level (+1/−1) takes more than one electron at once (negative U), and there the charge 0 lies 0.57 eV higher with its electron self-trapped (and its self-interaction taken out).", "At a charge of +1, it has 1 As at 1.52 Å and 1 Be at 1.61 Å. At a charge of −1, it has 1 Si at 1.63 Å.", "These further numbers aren't settled. The distortion that traps the electron costs 0.39 eV, so that its light would peak at 1.02 eV.", "With the Fermi level at the valence-band top, the formation energy is 2.77 eV at a charge of 0. By these runs that charge is never stable."]}, "run_times": {"this_property": ["Our DFT code, r²SCAN single point (8 atoms, 75 k-points): 7 s on 4 vCPUs (AMD EPYC).", "Our DFT code, HSE06 single point with band energies (8 atoms, 5×5×5 k-mesh, bands at 2 k-points): 38 s on 16 vCPUs (AMD EPYC).", "Our DFT code, r²SCAN single point with band energies (8 atoms, 147 k-points, bands at 4 k-points): 8 s on 4 vCPUs (AMD EPYC).", "Our DFT code, r²SCAN DFPT Γ-point phonons, permittivity and Born charges with their ground state (8 atoms, 147 k-points, further k-points of its own for the field's response): 25 s on 16 vCPUs (AMD EPYC).", "pydefect, finite-size charge corrections, 13 runs: 2 to 3 s each on 4 vCPUs, summing to 32 s.", "Its runs, timed or not, include those on the perfect crystal, and any on an element, but not those behind its hull of competing phases."]}}